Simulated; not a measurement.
{"material": "amorphous B₆₂N₂₉C₉ at 3.236 g/cm³", "family": "covalent amorphous films", "design": {"base": "B", "second": "N", "second_percent": 29, "third": "C", "third_percent": 9, "fourth": null, "fourth_percent": 0, "packing": 102}, "nominal_atomic_percent": {"B": 62.0, "C": 9.0, "N": 29.0}, "method": "One cell of this glass, which learned potentials quenched from the melt and DFT then relaxed. One cell's values scatter about the glass's. Springs hindered gas molecules from forming while it was hot, and where there is Si they also hinder any O from bonding to C or H. The density is an input. So fast a quench leaves far more dangling bonds than a real film has, and the composition may really crystallise or unmix. VASP then calculated the cells in r²SCAN+rVV10 at one k-point, without spin. A cell counts as relaxed if no force is over 0.15 eV/Å. A learned potential proposes how the ions follow a strain or a field, and directions in which it slides are pinned. That can leave one cell's modulus a fifth too high. The moduli are Voigt's averages, an upper bound. Neighbours are counted within 0.4 Å of the sum of their covalent radii but not across four-membered rings, and their means are over the atoms other than hydrogen. The mean bond length averages each kind of bond's median, and leaves out bonds to hydrogen. The formation energy is from the elements' crystals and molecules, whose runs had their own cutoff and k-meshes, with no correction. The electrons' responses are plain r²SCAN's. The spectrum is of independent electrons on a finer mesh, with the empty bands raised by HSE06's shift. The index is at 633 nm, from ε∞ in a finite field, with that spectrum's dispersion. A defect's absorption can pull a cell's index below √ε∞.", "check_against_measurements": {"summary": "Against measurements on deposited films, at their measured densities, this method's mean error, and its root-mean-square error in a change, were: Young's modulus 15% high and 31% (9 cases, and 4 with no value); index 31% high and 76% (10 cases, and 7 with no value); dielectric constant κ 4% low and 23% (13 cases, and 1 with no value). Over amorphous materials of all sorts, they were 1% high and 2% for 50 bond lengths, and 1% high and 13% for 53 coordination numbers. The index did no better than predicting no change. No formation energy or thermal conductivity was compared.", "properties": {"Young's modulus": {"bar": "missed, with an error in a change of 31%, against a bar of 22% and 143% for predicting no change", "least_change_taken_as_resolved": "37%"}, "dielectric constant κ": {"bar": "missed, with an error in a change of 23%, against a bar of 15% and 40% for predicting no change", "least_change_taken_as_resolved": "27%"}, "mean bond length": {"bar": "missed, with an error in a change of 2.7% among films, against a bar of 2% and 22% for predicting no change", "least_change_taken_as_resolved": "4%"}, "mean coordination number": {"bar": "missed, with an error in a change of 13% (15% among films), against a bar of 10% and 69% for predicting no change", "least_change_taken_as_resolved": "17%"}}, "failed": {"refractive index": "an error in a change of 76%, against a bar of 3.5% and 18% for predicting no change"}}, "atoms_in_the_cell": {"B": 63, "C": 9, "N": 29}, "density_g_per_cm3": 3.236, "youngs_modulus_gpa": 662.76, "mean_coordination": 4.515, "mean_bond_length_angstrom": 1.617, "formation_energy_ev_per_atom": -0.346, "pressure_gpa": 25.874, "bulk_modulus_gpa": 372.969, "shear_modulus_gpa": 275.27, "hse06_gap_between_levels_at_gamma_ev": 0.953, "failures": ["It gave no response to a field. Its ε∞ was very uneven or far too large, as a level in the gap can make it, and is left out."], "structure_from_the_learned_potential": {"cubic_cell_side_angstrom": 8.497, "positions_angstrom": {"B": [[4.735, 2.518, 0.629], [6.345, 6.899, 2.379], [3.064, 1.291, 2.138], [7.127, 0.871, 3.617], [5.305, 1.131, 6.902], [7.409, 4.847, 7.736], [3.752, 0.248, 8.422], [0.352, 3.054, 5.021], [5.936, 6.175, 7.96], [1.342, 0.792, 6.203], [3.975, 6.252, 6.034], [6.784, 1.288, 5.142], [6.253, 8.221, 4.619], [1.634, 4.18, 3.501], [6.19, 2.111, 8.295], [4.15, 3.45, 2.936], [0.671, 6.314, 2.907], [0.723, 2.812, 6.665], [3.354, 0.012, 5.764], [8.384, 4.225, 1.579], [1.137, 1.427, 0.26], [7.606, 2.993, 7.548], [2.413, 6.322, 4.829], [1.335, 5.655, 0.609], [2.726, 4.286, 5.966], [7.662, 0.588, 6.396], [4.0, 7.66, 3.044], [0.459, 4.131, 7.624], [4.081, 6.378, 4.195], [6.077, 2.777, 6.735], [3.091, 2.24, 7.181], [2.59, 2.128, 4.479], [4.813, 1.218, 3.883], [0.38, 7.636, 7.921], [0.836, 4.431, 5.826], [7.843, 1.944, 0.514], [7.399, 2.579, 4.436], [2.382, 3.461, 1.086], [6.437, 2.697, 2.444], [7.27, 4.802, 3.639], [0.177, 6.964, 5.513], [8.295, 0.336, 1.242], [4.577, 8.093, 4.62], [7.315, 6.503, 0.921], [6.182, 5.159, 6.387], [5.831, 4.731, 1.423], [0.07, 0.317, 2.975], [5.429, 0.424, 1.58], [0.685, 2.12, 2.54], [7.096, 7.544, 8.168], [1.572, 8.399, 3.747], [0.253, 5.648, 6.813], [7.803, 2.226, 6.037], [2.137, 7.716, 1.312], [4.709, 3.264, 5.464], [6.058, 7.558, 6.097], [6.721, 0.585, 0.459], [3.116, 5.706, 2.18], [4.255, 4.429, 7.832], [7.339, 7.681, 3.602], [7.988, 7.343, 2.205], [4.194, 6.49, 1.13], [2.596, 6.572, 7.488]], "C": [[5.422, 1.822, 5.52], [7.197, 6.925, 5.0], [7.915, 2.783, 1.834], [5.333, 5.407, 4.025], [6.659, 5.549, 4.898], [5.093, 3.937, 4.112], [2.867, 4.232, 2.45], [5.938, 1.268, 2.78], [6.507, 0.113, 7.235]], "N": [[1.629, 1.784, 7.295], [3.825, 0.841, 7.099], [4.148, 1.129, 1.03], [7.312, 5.009, 0.792], [1.756, 6.357, 1.792], [4.998, 5.421, 0.334], [5.309, 6.465, 6.656], [2.692, 8.374, 2.586], [5.263, 4.001, 6.692], [1.152, 4.253, 0.496], [5.048, 7.504, 1.957], [1.051, 8.451, 0.505], [1.224, 6.987, 4.232], [1.991, 4.873, 4.906], [0.226, 4.872, 2.995], [3.628, 2.012, 3.375], [3.274, 7.39, 0.191], [1.141, 6.36, 7.854], [1.858, 2.047, 1.478], [6.127, 5.492, 2.747], [3.268, 5.193, 6.999], [2.152, 0.765, 4.996], [3.551, 3.191, 8.391], [0.388, 8.236, 6.456], [1.31, 2.737, 3.889], [3.213, 2.929, 5.776], [2.807, 7.183, 6.172], [6.521, 3.491, 3.76], [5.24, 3.383, 1.757]]}}, "structure_relaxed_by_dft": {"cubic_cell_side_angstrom": 8.497, "positions_angstrom": {"B": [[4.73, 2.514, 0.621], [6.312, 6.908, 2.436], [3.041, 1.289, 2.141], [7.132, 0.876, 3.518], [5.327, 1.153, 6.859], [7.423, 4.814, 7.734], [3.768, 0.259, 8.43], [0.339, 3.133, 5.054], [5.888, 6.203, 7.993], [1.412, 0.755, 6.216], [4.005, 6.313, 6.01], [6.831, 1.257, 5.087], [6.269, 8.216, 4.617], [1.629, 4.177, 3.491], [6.176, 2.099, 8.273], [4.137, 3.45, 2.93], [0.66, 6.291, 2.889], [0.703, 2.749, 6.679], [3.376, 0.029, 5.774], [8.368, 4.208, 1.592], [1.107, 1.442, 0.264], [7.637, 2.989, 7.549], [2.437, 6.328, 4.821], [1.337, 5.634, 0.612], [2.767, 4.303, 5.956], [7.697, 0.56, 6.353], [3.987, 7.649, 3.075], [0.485, 4.112, 7.618], [4.121, 6.403, 4.248], [6.13, 2.814, 6.722], [3.1, 2.25, 7.19], [2.565, 2.132, 4.477], [4.792, 1.209, 3.839], [0.43, 7.633, 7.913], [0.79, 4.524, 5.765], [7.86, 1.927, 0.508], [7.329, 2.635, 4.472], [2.369, 3.448, 1.101], [6.424, 2.709, 2.425], [7.275, 4.807, 3.646], [0.205, 6.952, 5.487], [8.213, 0.187, 1.137], [4.591, 8.121, 4.649], [7.333, 6.461, 0.927], [6.211, 5.146, 6.417], [5.797, 4.731, 1.435], [0.043, 0.288, 2.931], [5.414, 0.432, 1.547], [0.641, 2.113, 2.579], [7.108, 7.598, 8.252], [1.563, 8.387, 3.714], [0.254, 5.641, 6.87], [7.803, 2.238, 6.019], [2.143, 7.712, 1.309], [4.698, 3.271, 5.457], [6.112, 7.582, 6.123], [6.678, 0.587, 0.433], [3.095, 5.7, 2.167], [4.243, 4.429, 7.83], [7.362, 7.658, 3.621], [7.951, 7.276, 2.219], [4.186, 6.497, 1.149], [2.61, 6.572, 7.492]], "C": [[5.43, 1.815, 5.486], [7.217, 6.929, 5.048], [7.9, 2.774, 1.828], [5.34, 5.416, 4.039], [6.652, 5.543, 4.916], [5.058, 3.96, 4.112], [2.851, 4.23, 2.45], [5.924, 1.277, 2.76], [6.562, 0.146, 7.249]], "N": [[1.66, 1.758, 7.299], [3.857, 0.851, 7.107], [4.119, 1.139, 1.042], [7.311, 5.002, 0.778], [1.757, 6.349, 1.786], [4.977, 5.433, 0.347], [5.33, 6.504, 6.691], [2.691, 8.362, 2.592], [5.265, 4.003, 6.695], [1.162, 4.241, 0.487], [5.049, 7.514, 1.972], [1.066, 8.451, 0.497], [1.237, 6.974, 4.229], [2.009, 4.879, 4.91], [0.228, 4.853, 2.986], [3.608, 2.016, 3.374], [3.283, 7.397, 0.193], [1.157, 6.348, 7.867], [1.83, 2.036, 1.503], [6.114, 5.494, 2.743], [3.28, 5.205, 6.996], [2.154, 0.768, 4.985], [3.536, 3.194, 8.392], [0.42, 8.23, 6.461], [1.265, 2.752, 3.904], [3.203, 2.93, 5.781], [2.8, 7.201, 6.186], [6.507, 3.501, 3.746], [5.221, 3.391, 1.746]]}}, "run_times": ["melt and quenches on learned NEPs in LAMMPS, and an anneal on PET-MAD-S 1.6, 6 runs (99 to 101 atoms): 3,441 to 6,813 s each on 4 vCPUs (AMD EPYC, Intel Xeon).", "r²SCAN+rVV10 relaxation in VASP, 6 runs (99 to 101 atoms): 311 to 692 s each on 16 vCPUs (AMD EPYC, Intel Xeon).", "r²SCAN response to a field in VASP, with no result: 1,878 s on 16 vCPUs (AMD EPYC).", "r²SCAN+rVV10 elastic constants in VASP, 5 runs (99 to 101 atoms): 433 to 1,294 s each on 16 vCPUs (AMD EPYC, Intel Xeon).", "HSE06 levels in VASP, 4 runs (99 to 101 atoms): 45 to 54 s each on 16 vCPUs (AMD EPYC, Intel Xeon).", "r²SCAN optical spectrum in VASP, 4 runs (99 to 101 atoms): 162 to 211 s each on 16 vCPUs (AMD EPYC, Intel Xeon).", "r²SCAN response to a field in VASP, 3 runs (99 to 101 atoms): 348 to 476 s each on 16 vCPUs (AMD EPYC, Intel Xeon).", "r²SCAN+rVV10 force constants in VASP, with no result, 2 runs: 286 to 374 s each on 16 vCPUs (AMD EPYC).", "r²SCAN+rVV10 elastic constants in VASP, with no result: 173 s on 16 vCPUs (Intel Xeon).", "r²SCAN+rVV10 force constants in VASP (99 atoms): 458 s on 16 vCPUs (AMD EPYC)."]}